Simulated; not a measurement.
{"reaction": "[Cu(H₂O)₆]²⁺ + HO₂⁻ ⇌ [Cu(HO₂)(H₂O)₄]⁺ + 2 H₂O", "what": "Binding of HO₂⁻, to give Cu(II) with 1 × peroxide, at a net charge of +1", "ligand": {"name": "peroxide", "as_a_neutral_molecule": "H₂O₂", "SMILES_without_its_movable_protons,_and_with_its_donors_numbered": "[O-:1][O-:2]"}, "about": "An equilibrium in water at 25 °C and infinite dilution, of the sort that decides what wet etches, cleans and polishes dissolve and keep in solution. A complex here has one central atom, and is given in its lowest form found, with whatever number of bound waters that has. Ions and ligands are crossed to fill series, so many of these species would really precipitate, polymerise or react further, or form too slowly to be seen, and none of that is considered.", "series": ["Binding of HO₂⁻, to give M(II) with 1 × peroxide, at a net charge of +1", "Binding of L, with a charge of −1, to give Cu(II) with 1 × L, at a net charge of +1", "Binding of HO₂⁻, to give Cu(II) with n × peroxide, at a net charge of +2 − n"], "method": {"solvent": "There are two models of the water, both inside a continuum. The fuller one gives each solute 12 explicit outer waters, beyond any that are bound to its centre. The other has no outer waters. The continuum has no hydrogen bonds, and hydrates small or highly charged ions too weakly, so without outer waters a reaction that neutralises charge is often too favourable by many powers of ten.", "structures": "The learned potential OrbMol-v2, with a cheap continuum and corrections from DFT, searched the number of bound waters, the donors, the protons' places, the shape and the conformation. The lowest forms were then relaxed in B3LYP-D4 by PySCF, in C-PCM water with SMD's radii, with def2-SVP on H to F, def2-TZVP on heavier atoms (less the main groups' f functions), and diffuse functions on N, chalcogens and halogens. They were ranked by their free energy in ωB97M-V, the main method, less 8 kJ/mol for each bound water, which is our estimate of its gain from outer waters. The lowest was given outer waters, as were any close second and any likely form with one or two more bound waters, which may last only among outer ones. The lowest of those was then taken, by that method and the potential's vibrations, or by DFT's own where those were in doubt. It's used in every method. The model with no outer waters uses the form from which that cluster was begun, which needn't be its own lowest. Except under its clusters, a species is described below as it is with no outer waters.", "outer_waters": "The learned potential searched about 250 arrangements of the outer waters on that form, and B3LYP-D4 relaxed the whole of the likeliest cluster in which the solute keeps its protons and ligands. Its vibrations are from one-sided differences of DFT's forces, less the potential's estimate of their anharmonic error. A solute X has the chemical potential of X(H₂O)₁₂, less that of (H₂O)₁₂ at a twelfth of the liquid's concentration. One minimum so stands for the liquid's many arrangements. Bound waters may come off as it relaxes, which leaves more than 12 outer ones, and those further ones are subtracted at water's own chemical potential. The solute's conformation isn't searched again among the waters, so it may keep an inner hydrogen bond that they would really open. A free ligand, or an ion with only water's ligands, usually has the mean of two or three independent searches. Any CCSD(T) value with outer waters is ωB97M-V's, plus what CCSD(T) changes in the reaction without them, in which each proton is for this counted as H₃O⁺ less H₂O. There is none if a species has another form among the waters.", "free_energies": "All methods share the terms for nuclear motion: a rigid rotor with B3LYP-D4's unscaled harmonic vibrations, from differences of its forces, with Grimme's free-rotor entropy for modes under about 100 cm⁻¹. Small imaginary wavenumbers, which waters' nearly free turns often give, count as real. The terms include the spin's multiplicity and the symmetry number, which for a complex and its clusters is that of its donors on the nearest ideal polyhedron, halved if it's chiral and its ligand isn't. A linear complex has the whole molecule's, if that is larger. Other forms, conformers and orbital degeneracy aren't counted. Solutes are at 1 mol/L, and water is the pure liquid.", "energies": "Final energies are single points by PySCF, in the def2-TZVPD basis with density fitting, in SMD's continuum of water at 25 °C, with SMD18's radii for Br and I and at least 2 Å for each metal. Elements past Kr have def2's scalar-relativistic core potentials, and there is no other relativity, no spin–orbit coupling and no counterpoise correction. The second continuum is C-PCM, with 1.2 times the van der Waals radii (1.32 Å for H, and at least 2.4 Å for metals) and no surface tensions. The values in a vacuum are on the same structures. There most ions with two or more negative charges don't bind their last electrons, which only the basis holds in. Open shells are unrestricted. Several fillings of the centre's open shell were tried where its levels lie close.", "water": "With outer waters, a water molecule's chemical potential is the step from (H₂O)₁₂ to (H₂O)₁₃, by the means of about 16 searches of each. Without them, it's that of one molecule in the continuum, at 55.34 mol/L.", "properties": "Charges, spins and Wiberg's bond orders are of ωB97M-V's orbitals in SMD, in intrinsic atomic orbitals that are built on the free atoms' Hartree–Fock orbitals. The frontier levels are that calculation's too, where the lowest empty one is often a diffuse state, and the dipole is about the centre of mass.", "tests": "Of 464 species that were searched again with twice the starts, 13 came out over 14 kJ/mol lower with outer waters, which is 2.5 powers of ten in a constant, and 13 as much higher. The largest fall was 25 kJ/mol. Of 925 searches of outer waters on ions that had several, 1 ended over 25 kJ/mol above their middle one, or the lower of two. Such a stray is left out, but wouldn't be noticed in a complex with a ligand, which nearly always has only one. In 189 reactions with no outer waters, ωB97M-V/def2-QZVPPD was 2.9 kJ/mol from the main method on average (4.2% of their free energies' mean size). In 189 reactions with no outer waters, ωB97M-V by Psi4 was 0.9 kJ/mol from the main method on average (1.3% of their free energies' mean size).", "runs": "The runs below include those on rival forms, whose warnings needn't apply to the forms that are used."}, "results": [{"model": "with 12 outer waters", "equation": "[Cu(H₂O)₆]²⁺ + HO₂⁻ ⇌ [Cu(HO₂)(H₂O)₄]⁺ + 2 H₂O", "known_error": "Against 553 binding constants that were measured, or follow from measured constants, ωB97M-V's values with 12 outer waters were 2.5 powers of ten off on average (50% of their mean size), with a mean error of +1.8. The other methods' average misses were: PBE0-D3(BJ) 3.3, r²SCAN-D4 2.9, CCSD(T) 2.5 (on 131). Between like-charged cases that differ only in the ion or the ligand, the 2741 changes were off by 67% of their measured mean size, and 92% of the 1754 of a power of ten or more had the right sign. Within one oxidation state, the 2708 changes were off by 67% of their measured mean size, and 92% of the 1736 of a power of ten or more had the right sign. The check of ωB97M-V, whose marks were 2 powers of ten, 50% and 85%, was missed. For the 172 with a ligand that we class, like this one, as binding by two donors, the mean error was +2.3, with a standard deviation of 1.8. For the 137 with this case's charges, the mean error was +1.3, with a standard deviation of 2.0. For the 59 with this ion, the mean error was +2.8, with a standard deviation of 2.0. Too few have this ligand to give an error for those.", "scatter": "Independent searches of one solute's outer waters scatter by about 6 kJ/mol, which here is a standard deviation of about 1.3 in the value.", "log₁₀ K of binding": {"ωB97M-V": 7.2, "PBE0-D3(BJ)": 9.1, "r²SCAN-D4": 9.4}, "agreement": "The 3 methods agree in sign, and span 2.2, or 31% of ωB97M-V's value. They share the structures and the model of the water, whose errors aren't in that spread."}, {"model": "with no outer waters", "equation": "[Cu(H₂O)₆]²⁺ + HO₂⁻ ⇌ [Cu(HO₂)(H₂O)₄]⁺ + 2 H₂O", "known_error": "Against 553 binding constants that were measured, or follow from measured constants, ωB97M-V's values with no outer waters were 9.3 powers of ten off on average (185% of their mean size), with a mean error of +9.3. The other methods' average misses were: PBE0-D3(BJ) 10.0, r²SCAN-D4 10.1, LC-ωPBE-D3(BJ) 10.4, CCSD(T) 9.1 (on 188). Between like-charged cases that differ only in the ion or the ligand, the 2741 changes were off by 121% of their measured mean size, and 93% of the 1754 of a power of ten or more had the right sign. Within one oxidation state, the 2708 changes were off by 120% of their measured mean size, and 93% of the 1736 of a power of ten or more had the right sign. The check of ωB97M-V, whose marks were 2 powers of ten, 50% and 85%, was missed. For the 172 with a ligand that we class, like this one, as binding by two donors, the mean error was +9.8, with a standard deviation of 4.6. For the 137 with this case's charges, the mean error was +7.7, with a standard deviation of 4.2. For the 59 with this ion, the mean error was +9.6, with a standard deviation of 5.4. Too few have this ligand to give an error for those.", "log₁₀ K of binding": {"ωB97M-V": 16.0, "PBE0-D3(BJ)": 17.6, "r²SCAN-D4": 20.6, "LC-ωPBE-D3(BJ)": 18.0}, "agreement": "The 4 methods agree in sign, and span 4.6, or 29% of ωB97M-V's value. They share the structures and the model of the water, whose errors aren't in that spread.", "in_another_continuum": {"ωB97M-V in C-PCM": 22.4}}], "free_energy's_parts_kJ_per_mol": {"ωB97M-V energy in a vacuum": -934.2, "ωB97M-V SMD solvation": 856.9, "B3LYP-D4 nuclear motion, with spin and symmetry": -14.1, "total with no outer waters": -91.4, "ωB97M-V change to the model with outer waters": 50.3, "total with 12 outer waters": -41.1}, "species": [{"species": "[Cu(H₂O)₆]²⁺", "spin": "doublet", "spins_tried": ["doublet"], "ωB97M-V_⟨S²⟩": 0.751, "coordination_number": 6, "shape": "octahedral", "bonds_to_the_centre": [{"donor": "H₂O", "B3LYP-D4_lengths_Å": [2.022, 2.025, 2.027, 2.028, 2.302, 2.309], "ωB97M-V_bond_orders": [0.18, 0.18, 0.18, 0.18, 0.07, 0.07]}], "ωB97M-V_charges_e": {"Cu": 1.49, "H₂O, on average": 0.09}, "ωB97M-V_spin_on_the_centre": 0.81, "most_positive_proton": {"on": "O", "ωB97M-V_charge_e": 0.442, "B3LYP-D4_bond_length_Å": 0.973}, "ωB97M-V_levels_eV": {"highest filled": -11.1, "lowest empty": -1.126}, "ωB97M-V_dipole_D": 3.8, "ωB97M-V_SMD_solvation_energy_kJ_per_mol": -919.8, "B3LYP-D4_zero_point_energy_kJ_per_mol": 385.2, "B3LYP-D4_symmetric_stretch_of_the_bonds_to_the_centre_cm⁻¹": 373, "symmetry_number": 24, "searched": {"relaxations by the learned potential": 264, "constitutions ranked by DFT": 8, "forms that DFT began to relax": 6}, "other_forms": [{"form": "[Cu(H₂O)₅]²⁺", "spin": "doublet", "shape": "square pyramidal", "donors": {"H₂O": 5}, "free_energy_above_it_with_no_outer_waters_kJ_per_mol": {"ωB97M-V": 5.5, "PBE0-D3(BJ)": 2.9, "r²SCAN-D4": 5.8, "LC-ωPBE-D3(BJ)": -0.2}}, {"form": "[Cu(H₂O)₄]²⁺", "spin": "doublet", "shape": "square planar", "donors": {"H₂O": 4}, "free_energy_above_it_with_no_outer_waters_kJ_per_mol": {"ωB97M-V": 33.1, "PBE0-D3(BJ)": 29.0, "r²SCAN-D4": 35.6, "LC-ωPBE-D3(BJ)": 23.6}}], "its_clusters_with_outer_waters": [{"hydrogen_bonds_given_to_the_outer_waters": 12, "hydrogen_bonds_taken_from_them": 5, "ωB97M-V_charge_on_them_e": 0.58, "B3LYP-D4_bonds_to_the_centre_Å": {"H₂O": [2.018, 2.023, 2.03, 2.035, 2.403, 2.435]}, "ωB97M-V_chemical_potential_less_that_with_no_outer_waters_kJ_per_mol": -25.5}, {"hydrogen_bonds_given_to_the_outer_waters": 12, "hydrogen_bonds_taken_from_them": 4, "ωB97M-V_charge_on_them_e": 0.6, "B3LYP-D4_bonds_to_the_centre_Å": {"H₂O": [1.963, 1.994, 2.066, 2.082, 2.33, 2.508]}, "ωB97M-V_chemical_potential_less_that_with_no_outer_waters_kJ_per_mol": -27.8}, {"hydrogen_bonds_given_to_the_outer_waters": 12, "hydrogen_bonds_taken_from_them": 4, "ωB97M-V_charge_on_them_e": 0.62, "B3LYP-D4_bonds_to_the_centre_Å": {"H₂O": [2.004, 2.019, 2.022, 2.033, 2.425, 2.428]}, "ωB97M-V_chemical_potential_less_that_with_no_outer_waters_kJ_per_mol": -25.9}]}, {"species": "HO₂⁻", "spin": "singlet", "the_ligands'_movable_protons_are_on": {"O": 1}, "most_positive_proton": {"on": "O", "ωB97M-V_charge_e": 0.394, "B3LYP-D4_bond_length_Å": 0.971}, "ωB97M-V_most_negative_donor's_charge_e": -0.85, "ωB97M-V_levels_eV": {"highest filled": -8.121, "lowest empty": 1.699}, "ωB97M-V_dipole_D": 3.72, "ωB97M-V_SMD_solvation_energy_kJ_per_mol": -365.7, "B3LYP-D4_zero_point_energy_kJ_per_mol": 34.9, "symmetry_number": 1, "searched": {"relaxations by the learned potential": 88, "constitutions ranked by DFT": 1, "forms that DFT began to relax": 3}, "its_clusters_with_outer_waters": [{"hydrogen_bonds_given_to_the_outer_waters": 1, "hydrogen_bonds_taken_from_them": 5, "ωB97M-V_charge_on_them_e": -0.4, "ωB97M-V_chemical_potential_less_that_with_no_outer_waters_kJ_per_mol": -34.4}, {"hydrogen_bonds_given_to_the_outer_waters": 1, "hydrogen_bonds_taken_from_them": 5, "ωB97M-V_charge_on_them_e": -0.4, "ωB97M-V_chemical_potential_less_that_with_no_outer_waters_kJ_per_mol": -32.3}, {"hydrogen_bonds_given_to_the_outer_waters": 1, "hydrogen_bonds_taken_from_them": 4, "ωB97M-V_charge_on_them_e": -0.36, "ωB97M-V_chemical_potential_less_that_with_no_outer_waters_kJ_per_mol": -36.6}]}, {"species": "[Cu(HO₂)(H₂O)₄]⁺", "spin": "doublet", "spins_tried": ["doublet"], "ωB97M-V_⟨S²⟩": 0.752, "coordination_number": 5, "shape": "square pyramidal", "opposite_each_other": ["H₂O and H₂O", "H₂O and O of HO₂"], "bonds_to_the_centre": [{"donor": "O of HO₂", "B3LYP-D4_lengths_Å": [1.911], "ωB97M-V_bond_orders": [0.38]}, {"donor": "H₂O", "B3LYP-D4_lengths_Å": [2.041, 2.054, 2.063, 2.269], "ωB97M-V_bond_orders": [0.15, 0.16, 0.15, 0.08]}], "ωB97M-V_charges_e": {"Cu": 1.39, "HO₂": -0.67, "H₂O, on average": 0.07}, "ωB97M-V_spin_on_the_centre": 0.7, "the_ligands'_movable_protons_are_on": {"O": 1}, "most_positive_proton": {"on": "O", "ωB97M-V_charge_e": 0.441, "B3LYP-D4_bond_length_Å": 0.972}, "ωB97M-V_levels_eV": {"highest filled": -9.658, "lowest empty": -0.655}, "ωB97M-V_dipole_D": 11.5, "ωB97M-V_SMD_solvation_energy_kJ_per_mol": -367.0, "B3LYP-D4_zero_point_energy_kJ_per_mol": 302.2, "symmetry_number": 1, "searched": {"relaxations by the learned potential": 396, "constitutions ranked by DFT": 42, "forms that DFT began to relax": 8}, "other_forms": [{"form": "[Cu(HO₂)(H₂O)₅]⁺", "spin": "doublet", "shape": "octahedral", "donors": {"O of HO₂": 1, "H₂O": 5}, "the_ligands'_movable_protons_are_on": {"O": 1}, "free_energy_above_it_with_no_outer_waters_kJ_per_mol": {"ωB97M-V": 5.6, "PBE0-D3(BJ)": 9.0, "r²SCAN-D4": 6.0, "LC-ωPBE-D3(BJ)": 11.8}}, {"form": "[Cu(HO₂)(H₂O)₃]⁺", "spin": "doublet", "shape": "square planar", "donors": {"O of HO₂": 1, "H₂O": 3}, "the_ligands'_movable_protons_are_on": {"O": 1}, "free_energy_above_it_with_no_outer_waters_kJ_per_mol": {"ωB97M-V": 7.5, "PBE0-D3(BJ)": 4.7, "r²SCAN-D4": 7.7, "LC-ωPBE-D3(BJ)": 2.9}}], "B3LYP-D4_harmonic_wavenumbers_cm⁻¹": "42 63 71 87 89 105 121 147 152 163 190 208 249 291 309 341 352 366 416 425 464 474 485 594 617 662 753 917 1320 1567 1576 1580 1591 3529 3710 3741 3744 3760 3789 3813 3815 3836", "B3LYP-D4_atoms_Å": "Cu 0.000 0.000 0.000; O -0.545 0.596 -1.733; O -1.966 0.786 -1.828; O -0.473 -2.204 -0.254; O -1.756 0.667 0.830; O 0.751 -0.314 1.871; O 1.941 0.019 -0.700; H -0.964 -2.377 -1.073; H 1.464 -0.973 1.919; H 1.999 0.005 -1.671; H -2.284 -0.049 -2.217; H -2.301 0.783 0.020; H -2.220 0.014 1.381; H 0.092 -0.601 2.525; H 2.482 -0.729 -0.398; H -1.035 -2.564 0.452", "forms_compared_with_outer_waters": {"about": "Each is from its own search, and as DFT left it. Their free energies are by ωB97M-V and the learned potential's vibrations, and are unsure by about 10 kJ/mol. ", "forms": [{"form": "[Cu(HO₂)(H₂O)₄]⁺", "spin": "doublet", "shape": "square pyramidal", "donors": {"O of HO₂": 1, "H₂O": 4}, "the_ligands'_movable_protons_are_on": {"O": 1}, "free_energy_kJ_per_mol": 0}, {"form": "[Cu(HO₂)(H₂O)₅]⁺", "spin": "doublet", "shape": "octahedral", "donors": {"O of HO₂": 1, "H₂O": 5}, "the_ligands'_movable_protons_are_on": {"O": 1}, "free_energy_kJ_per_mol": 7}]}, "its_clusters_with_outer_waters": [{"hydrogen_bonds_given_to_the_outer_waters": 8, "hydrogen_bonds_taken_from_them": 3, "ωB97M-V_charge_on_them_e": 0.37, "B3LYP-D4_bonds_to_the_centre_Å": {"O of HO₂": [1.952], "H₂O": [2.005, 2.021, 2.033, 2.356]}, "ωB97M-V_chemical_potential_less_that_with_no_outer_waters_kJ_per_mol": -28.5}], "the_first_cluster's_B3LYP-D4_atoms_Å": "Cu 0.000 0.000 0.000; O -0.691 0.747 -1.666; O -2.084 1.115 -1.612; O -0.602 -2.259 -0.293; O -1.696 0.593 0.952; O 0.820 -0.589 1.751; O 1.844 0.053 -0.786; H -0.769 -2.556 -1.216; H 1.214 -1.489 1.599; H 1.957 0.072 -1.776; H -2.562 0.252 -1.790; H -2.180 0.980 0.185; H -2.202 -0.223 1.199; H 0.144 -0.735 2.467; H 2.498 -0.620 -0.473; H 0.185 -2.742 0.045; O 4.256 -1.859 -2.978; H 4.028 -2.672 -3.453; H 3.571 -1.197 -3.245; O -0.275 -0.530 -3.951; H -0.480 -0.017 -3.114; H -0.756 -0.084 -4.664; O 1.687 -3.033 0.989; H 2.514 -2.782 0.518; H 1.908 -3.773 1.600; O 2.539 2.724 -3.834; H 3.353 3.109 -3.477; H 1.835 2.940 -3.170; O 3.761 -1.851 -0.322; H 4.015 -1.934 -1.280; H 4.567 -1.599 0.153; O 2.341 0.033 -3.428; H 2.490 0.987 -3.648; H 1.456 -0.193 -3.798; O -3.395 -1.206 -1.912; H -3.552 -1.493 -0.999; H -2.751 -1.860 -2.273; O 2.305 -5.101 2.707; H 1.776 -5.899 2.548; H 2.142 -4.883 3.638; O -1.339 -2.761 -2.878; H -1.357 -3.567 -3.415; H -0.920 -2.052 -3.430; O 0.490 3.138 -2.081; H 0.069 2.254 -1.902; H 0.775 3.459 -1.213; O -2.597 -1.905 1.485; H -3.453 -2.324 1.309; H -1.963 -2.225 0.794; O -1.052 -1.140 3.631; H -0.757 -1.858 4.212; H -1.702 -1.551 3.017"}], "run_times": ["a search by a learned potential (OrbMol-v2, with a cheap continuum), with single points by B3LYP-D4 in C-PCM water in PySCF, 4 runs (3 to 19 atoms): 18 to 400 s each on 8 vCPUs (AMD EPYC).", "relaxation of the likeliest forms by B3LYP-D4 in C-PCM water, in PySCF, 4 runs (16 to 19 atoms): 119 to 723 s each on 8 vCPUs (AMD EPYC, Intel Xeon).", "a search by a learned potential (OrbMol-v2, with a cheap continuum), with single points and forces by B3LYP-D4 in C-PCM water in PySCF, 3 runs (19 atoms): 230 to 388 s each on 8 vCPUs (AMD EPYC, Intel Xeon).", "relaxation of the likeliest forms by B3LYP-D4 in C-PCM water, in PySCF, 2 runs (3 atoms): 17 to 31 s each on 4 vCPUs (AMD EPYC).", "vibrations by B3LYP-D4 in C-PCM water, in PySCF, 2 runs (3 atoms): 5 to 7 s each on 4 vCPUs (AMD EPYC).", "def2-TZVPD single points in PySCF, in four functionals in SMD water, and in ωB97M-V also in C-PCM and a vacuum, 11 runs (3 to 19 atoms): 11 to 819 s each on 4 vCPUs (AMD EPYC, Intel Xeon).", "vibrations by B3LYP-D4 in C-PCM water, in PySCF, 6 runs (13 to 19 atoms): 98 to 415 s each on 16 vCPUs (AMD EPYC, Intel Xeon).", "a search of outer waters by a learned potential (OrbMol-v2, with a cheap continuum), 8 runs (39 to 55 atoms): 526 to 1,164 s each on 32 vCPUs (AMD EPYC, Intel Xeon).", "relaxation with outer waters by B3LYP-D4 in C-PCM water, in PySCF, 8 runs (39 to 55 atoms): 289 to 1,460 s each on 16 vCPUs (AMD EPYC, Intel Xeon).", "vibrations with outer waters by B3LYP-D4 in C-PCM water, in PySCF, 15 runs (39 to 55 atoms): 663 to 2,006 s each on 32 vCPUs (AMD EPYC, Intel Xeon).", "def2-TZVPD single points in PySCF, in three functionals in SMD water, 5 runs (52 to 55 atoms): 1,244 to 1,718 s each on 16 vCPUs (AMD EPYC, Intel Xeon).", "def2-TZVPD single points in PySCF, in three functionals in SMD water, 3 runs (39 atoms): 1,070 to 1,214 s each on 8 vCPUs (AMD EPYC)."]}